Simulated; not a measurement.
{"formula": "Ca3Mg2Cu", "space_group": "Cmcm", "property": "relaxed structure and formation energy", "method": {"name": "r²SCAN", "program": "dft", "known_error": "On alloys and other crystals with few anions or none in our tests, it missed measured formation enthalpies by 0.05 eV per atom and volumes by 1.5% on average. Its competing phases and elements may have used any of our builds. Put on one zero, their energies agreed within 0.13 meV per atom in nine of ten, but about one magnetic run in fifty ended in another state."}, "notes": ["A learned potential took the relaxation's first steps, and DFT finished it. No distortion of lower symmetry was looked for, except any that an order of spins or orbitals brings, so the crystal may be unstable against one.", "The hull is built from a list of measured and predicted phases of these elements, in the same method. Most of those were relaxed by a learned potential and then loosely by DFT, which in a few left the potential's cell as it was.", "In our tests the cohesive energies of 22 transition metals missed by 0.4 eV per atom on average, and a compound carries its elements' errors in proportion.", "The states at the Fermi level are averaged over about 0.1 eV.", "A label such as Ca1 counts that element's sites, in the structure's order.", "The formation energy is relative to fcc Ca, hcp Mg and fcc Cu.", "Our list of phases has no other structure of this formula, so none was compared."], "caution": "Some of these results are doubtful; see the notes after them.", "structure": {"cell": {"a": 9.427, "b": 11.339, "c": 6.445}, "sites": [["Ca", "4c", 0, 0.0827, 0.25], ["Ca", "8g", 0.1814, 0.7706, 0.25], ["Mg", "8e", 0.3429, 0, 0], ["Cu", "4c", 0, 0.3473, 0.25]], "relaxed_in": "r²SCAN", "before_relaxation": {"source": "a calculated one from the Alexandria database", "space_group": "Cmcm", "cell": {"a": 9.394, "b": 11.335, "c": 6.512}, "sites": [["Ca", "4c", 0, 0.0823, 0.25], ["Ca", "8g", 0.1827, 0.7714, 0.25], ["Mg", "8e", 0.3411, 0, 0], ["Cu", "4c", 0, 0.348, 0.25]]}}, "values": {"formation_energy_eV_per_atom": 0.011, "energy_above_hull_meV_per_atom": 119, "cohesive_energy_eV_per_atom": 2.25, "band_gap_eV": 0.0, "states_at_fermi_level_per_eV_per_atom": 0.67, "unenhanced_sommerfeld_coefficient_mJ_per_K2_per_mol_of_atoms": 1.57, "density_g_per_cm3": 2.24, "volume_Å3_per_atom": 28.71, "magnetic_order": "ferromagnetic", "kind_of_order_is_decided_in_this_method": false, "dimensions_of_bonding": 3, "is_polar": false, "nearest_neighbours_Å": {"Mg–Cu": 2.79, "Ca–Cu": 3.0}, "neighbours": {"Ca1": "1 Cu at 3.00 Å, 10 Ca at 3.68 to 4.01 Å and 4 Mg at 3.73 Å", "Ca2": "3 Cu (1 at 3.13 and 2 at 3.89 Å), 4 Mg (2 at 3.42 and 2 at 3.47 Å) and 7 Ca at 3.42 to 4.01 Å", "Mg": "2 Cu at 2.79 Å, 3 Mg (1 at 2.96 and 2 at 3.22 Å) and 6 Ca (2 at 3.42, 2 at 3.47 and 2 at 3.73 Å)", "Cu": "4 Mg at 2.79 Å and 7 Ca (1 at 3.00, 2 at 3.13 and 4 at 3.89 Å)"}, "lowest_mixture_of_other_formulas": [{"formula": "Ca2Cu", "space_group": "Pnma", "share_of_atoms": 0.5, "formation_energy_eV_per_atom": -0.084, "structure_is_from": "the Materials Project"}, {"formula": "CaMg2", "space_group": "P6_3/mmc", "share_of_atoms": 0.5, "formation_energy_eV_per_atom": -0.131, "structure_is_from": "the Materials Project"}], "energy_above_that_mixture_meV_per_atom": 119}, "notes_on_the_results": {"notes": ["The magnetic order is undecided, since a rougher run with opposed spins, which are slight within the atomic spheres, ended near or below parallel spins and wasn't followed up. DFT often gives a metal weak moments that the real one lacks, so this one's may not be real."]}, "run_times": {"relaxation_and_ground_state": ["The learned potential PET-MAD, first guess at the structure, which DFT may not use (12 atoms): 10 s on 4 vCPUs (Intel Xeon).", "r²SCAN single point, 9 runs (12 atoms): from 16 s (90 k-points, light settings) to 1.9 min (90 k-points, spin-polarised, light settings) on 4 vCPUs (Intel Xeon), summing to 8.9 min.", "r²SCAN single point, 3 runs (spin-polarised): from 20 s (12 atoms, 90 k-points, light settings) to 56 s (24 atoms, 48 k-points, light settings) on 16 vCPUs, summing to 1.9 min.", "r²SCAN relaxation (12 atoms, 120 k-points, spin-polarised, 5 steps): 29 s on 16 vCPUs (AMD EPYC).", "r²SCAN single point with band energies (12 atoms, 288 k-points, bands at 134 k-points, spin-polarised): 38 s on 16 vCPUs (AMD EPYC).", "Together these used 84 vCPU-minutes."]}}